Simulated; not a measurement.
{"formula": "MnGeAs2", "space_group": "I-42d", "property": "an insulator's band gap by Slater's half-occupation idea, a semilocal stand-in for GW", "method": {"name": "the DFT-1/2 method, starting from the crystal as relaxed in r²SCAN", "program": "VASP 6.6.1; Quantum ESPRESSO 7.5 for the free atoms' tabulated potentials", "run_in": "PBEsol-1/2", "in_general": "Ferreira, Marques and Teles's method (2008) adds to PBEsol the change in an atom's potential on losing half an electron, cut off to give the widest gap. It is self-consistent, without spin–orbit coupling. Against Tran and Blaha's measured gaps (2017), ours average 0.3 eV too wide for 32 semiconductors (at worst 1.0), and too narrow for five wide-gap oxides (0.5), seven wide-gap halides (1.0), and copper(I) oxide and halides (0.9). Quantum ESPRESSO's atomic code gives that change in the potential, and VASP the levels. Our own scripts trim the change, add it to the PAW data, choose the shells and radii, and find the band edges.", "caveats": ["The method is poor for magnets. In our tests the gaps of Fe₂O₃, MnO and NiO lay 0.6, 1.6 and 3.3 eV under the measured ones, Cr₂O₃'s wasn't widened, and CoO's and EuO's stayed closed. Both spins have the same correction here, but Doumont, Tran and Blaha (2019) did little better on the first five with one that depends on the spin. It can also err the other way: ferromagnetic GdN got a least direct gap of 1.9 eV, for a measured optical gap of 0.9 (Trodahl et al., 2007).", "Its base functional and its rule for d shells were kept here partly because the alternatives overshot measured gaps further, and this crystal may have been among those compared."]}, "notes": ["In plain PBEsol, the valence top's projection on the atoms' orbitals is 51% Mn d and 41% As p. Half an electron was taken from each of Mn 3d and As 4p.", "The method is poor for magnets. In our tests the gaps of Fe₂O₃, MnO and NiO lay 0.6, 1.6 and 3.3 eV under the measured ones, Cr₂O₃'s wasn't widened, and CoO's and EuO's stayed closed. Both spins have the same correction here, but Doumont, Tran and Blaha (2019) did little better on the first five with one that depends on the spin. It can also err the other way: ferromagnetic GdN got a least direct gap of 1.9 eV, for a measured optical gap of 0.9 (Trodahl et al., 2007)."], "caution": "Some of these results are doubtful; see the notes after them.", "structure": {"cell": {"a": 5.823, "c": 11.066}, "sites": [["Mn", "4a", 0, 0, 0], ["Ge", "4b", 0, 0, 0.5], ["As", "8d", 0.2619, 0.25, 0.125]], "relaxed_in": "r²SCAN", "starting_structure": "a calculated one from the Alexandria database"}, "values": {"band_gap_in_PBEsol-1/2_in_eV": 1.15, "excess_of_the_least_direct_gap_over_the_band_gap_in_PBEsol-1/2_in_eV": 0.21}, "notes_on_the_results": {"notes": ["Band gap in PBEsol-1/2, by VASP, on the structure and in the magnetic order that r²SCAN gave: 1.15 eV, indirect, from a point near k = (0.1, 0.07, 0) to the zone-boundary point k = (0, 0, 1). The least direct gap is 1.36 eV, at Γ. It began from free atoms with the ground state's moments, so a shell that has a choice of orbitals may have filled others than the ground state's. Here k is in the reciprocal axes of the conventional cell.", "The radii were scanned on a coarser k-mesh, where plain PBEsol gives a gap of 0.62 eV. Each shell was scanned with the other kept shells corrected. With Mn 3d's potential cut off at 0.57, 0.67 and 0.78 Å, the gap is 1.15, 1.16 and 1.14 eV, against 1.10 without it, so 0.65 Å was taken, at the peak of a curve through those. With As 4p's potential cut off at 1.62, 1.90 and 2.22 Å, the gap is 1.09, 1.16 and 1.08 eV, against 0.62 without it, so 1.89 Å was taken, at the peak of a curve through those.", "With the correction, the projection is 48% Mn d and 45% As p at the valence top, and 57% Mn d, 21% As p and 16% Ge s at the conduction bottom. Both edges have much Mn d in them. The correction lowers all of a shell's orbitals alike, so the method is unreliable for such a gap.", "Band gap in r²SCAN itself, by our DFT code in the ground state: 1.08 eV, indirect, from Γ to the zone-boundary point k = (0, 0, 1).", "Moments within atomic spheres in PBEsol-1/2: Mn 4.08 μB (r²SCAN has 4.09)."], "on_the_method": {"caveats": ["The least direct gap is 1.36 eV, at Γ. It began from free atoms with the ground state's moments, so a shell that has a choice of orbitals may have filled others than the ground state's.", "With the correction, the projection is 48% Mn d and 45% As p at the valence top, and 57% Mn d, 21% As p and 16% Ge s at the conduction bottom. Both edges have much Mn d in them. The correction lowers all of a shell's orbitals alike, so the method is unreliable for such a gap."]}}, "run_times": {"this_calculation": ["VASP, PBEsol-1/2 ground state and band-edge search, with the coarser runs that choose the correction (8 atoms, 75 k-points, spin-polarised): 13 min on 16 vCPUs (AMD EPYC)."]}}